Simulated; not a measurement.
{"formula": "IrSb2", "space_group": "P2_1/c", "property": "orbital make-up of the electronic states", "method": {"name": "r²SCAN, with Löwdin's projections of the states", "program": "our DFT code", "known_error": "In our tests on 61 crystals, our DFT code and VASP agreed within 0.05 eV on a centre and 1 point on a share nine times in ten, but another choice of orbitals often changes a share by 10 to 60% of itself, and typically moves a centre by 0.1 eV, or by 0.3 for an early metal's d and 0.7 for a metal's p."}, "notes": ["Our DFT code projects the states on free atoms' orbitals, made orthogonal by Löwdin's method, and our own script averages over energy, so counts and shares are approximate.", "A shell's centre is the mean energy of the middle 80% of its filled states, over all its element's atoms, and its marks are the means around their 10% and 90% points. Its count includes its share of the bonds, so a formally empty shell has one too.", "Energies are from the valence-band top, and states are counted down to −12 eV, or −17 for Sb 5s and Sb 5p. A shell may have gaps between its marks, so its centre is a mean and needn't be a level. Weight in a distant band can pull a mark far out, and the centre too.", "The shares of the highest filled and the lowest empty state are means over any states that are degenerate with them. Those within 0.3 eV can differ, since a flatter band nearby can outweigh that state.", "The rest of the states lies in shells that aren't named, such as most elements' outer s, or in no orbital, as between the atoms. Most metals' empty p shells aren't projected on, so their neighbours' counts and shares take in part of that weight.", "These states are calculated without spin–orbit coupling, which would split Ir 5d and Sb 5p."], "caution": "The crystal's structure or ground state is in some doubt; see the notes after the results.", "values": {"filled_shells": {"Ir 5d": {"electrons_per_atom": 8.1, "centre_eV": -3.03, "lower_mark_eV": -5.4, "upper_mark_eV": -1.4}, "Sb 5s": {"electrons_per_atom": 1.7, "centre_eV": -9.55, "lower_mark_eV": -11.6, "upper_mark_eV": -4.7}, "Sb 5p": {"electrons_per_atom": 3.2, "centre_eV": -3.44, "lower_mark_eV": -7.1, "upper_mark_eV": -0.9}}, "shares_within_0.3_eV_of_the_valence_band_top_percent": {"Sb 5p": 75, "Ir 5d": 14, "Sb 5s": 4, "the rest": 7}, "shares_within_0.3_eV_of_the_conduction_band_bottom_percent": {"Ir 5d": 46, "Sb 5p": 42, "Sb 5s": 7, "the rest": 5}, "shares_of_the_highest_filled_state_percent": {"Sb 5p": 87, "Ir 5d": 4, "Sb 5s": 3, "the rest": 6}, "shares_of_the_lowest_empty_state_percent": {"Ir 5d": 48, "Sb 5p": 42, "Sb 5s": 3, "the rest": 6}}, "structure": {"cell": {"a": 6.647, "b": 6.593, "c": 6.746, "beta": 114.76}, "sites": [["Ir", "4e", 0.2286, 0.0007, 0.21], ["Sb", "4e", 0.1554, 0.6372, 0.3225], ["Sb", "4e", 0.3505, 0.1337, 0.6223]], "relaxed_in": "r²SCAN", "starting_structure": "a calculated one from the Materials Project"}, "ground_state": {"method": "r²SCAN", "program": "our DFT code", "energy_above_hull_meV_per_atom": 0, "magnetic_order": "none"}, "notes_on_the_results": {"notes": ["The remaining notes are on the crystal's structure and ground state.", "An estimate puts this formula's other structure higher. It rests on a stored DFT result in ABINIT's r²SCAN, shifted by a fit to the scale of our DFT code's r²SCAN. Only the shift depends on a structure that a learned potential relaxed.", "Without spin–orbit coupling, a narrow gap in r²SCAN of a compound of Sb, Te, Hg or Tl can be too wide as well as too narrow."]}, "run_times": {"this_property": ["Our DFT code, r²SCAN single point with density of states (12 atoms, 5×5×5 k-mesh, 9×9×9 k-mesh for the density of states): 53 s on 16 vCPUs (Intel Xeon)."]}}